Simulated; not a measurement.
{"formula": "Ba4RhSbO8", "space_group": "Cmmm", "property": "point defect", "of": {"defect": "interstitial Sb"}, "method": {"name": "r²SCAN supercell at one k-point, searched from several starting structures in PBEsol, corrected for its size, and set against HSE06's band edges", "program": "VASP 6.6.1, with our DFT code for the band edges and the permittivity, and pydefect 0.10.1 for the correction"}, "notes": ["Charges from +3 to +1 were calculated, in a supercell of 84 atoms whose images lie 11.5 Å apart. There, at one mean-value k-point, away from Γ, VASP relaxed twelve defect structures with PBEsol, and then, with r²SCAN, the best at each charge that the defect held. A relaxation stops, often at its first step in the second functional, once it is predicted to gain under 4 meV more in the first or 8 meV in the second, and that gain is counted. One that runs out of steps may have up to 50 meV left. The size correction (after Kumagai and Oba) uses a static permittivity of 12.8 to 15.8 by axis.", "O₂ is taken as no richer than at 1000 K and 1 bar, and all else is at 0 K."], "caution": "Some of these results are doubtful; see the notes after them.", "structure": {"cell": {"a": 5.76, "b": 13.321, "c": 5.76}, "sites": [["Ba", "4i", 0, 0.3535, 0], ["Ba", "4j", 0, 0.144, 0.5], ["Rh", "2a", 0, 0, 0], ["Sb", "2c", 0.5, 0, 0.5], ["O", "4i", 0, 0.158, 0], ["O", "4j", 0, 0.3509, 0.5], ["O", "8o", 0.2535, 0, 0.2576]], "relaxed_in": "r²SCAN", "starting_structure": "a guess, made by putting other elements into another crystal's structure, and relaxing or resizing it with learned potentials"}, "values": {"host_band_gap_eV": 1.84, "stable_charges": [3, 2, 1], "further_charges_may_be_stable": true, "transition_levels": [{"charges": "+3/+2", "above_valence_band_eV": 1.02, "below_conduction_band_eV": 0.83}, {"charges": "+2/+1", "above_valence_band_eV": null, "below_conduction_band_eV": null}], "formation_energy_with_fermi_level_at_valence_band_top_eV": {"+3": 4.5, "+2": 5.52, "+1": null}, "formation_energy_with_fermi_level_in_mid_gap_eV": 7.27, "growth_for_these_energies": {"favours_the_defect": "most", "chemical_potentials_from_elements_at_0_K_eV": {"Sb": -2.23}, "in_equilibrium_with": ["elemental Rh", "solid Ba₅Sb₂O₁₀ (structure by analogy)"]}, "opposite_growth": {"chemical_potentials_from_elements_at_0_K_eV": {"Sb": -3.74}, "in_equilibrium_with": ["solid Ba₅Sb₂O₁₀ (structure by analogy)", "solid Ba₅Rh₂O₉ (structure by analogy)", "solid Ba₉Rh₈O₂₄ from the Materials Project"], "adds_to_formation_energy_eV": 1.52}, "unpaired_electrons": {"+3": 0, "+2": 1}, "capture_of_a_carrier": {"charge_before": 2, "captures": "hole", "zero_phonon_line_eV": 1.02, "relaxation_energy_eV": 0.74, "mean_phonon_energy_meV": null, "huang_rhys_factor": null, "classical_barrier_to_nonradiative_capture_eV": null, "emission_peak_if_radiative_eV": null, "emission_width_at_300_K_eV": null}}, "ground_state": {"method": "r²SCAN", "program": "our DFT code", "energy_above_hull_meV_per_atom": 0, "magnetic_order": "none"}, "notes_on_the_results": {"notes": ["Aligned by the mean electrostatic potential, HSE06's valence-band top lies 0.99 eV below r²SCAN's, and its conduction-band bottom 0.44 eV above r²SCAN's, whose gap is 0.42 eV with the supercell's settings. These values leave out spin–orbit coupling, which narrows the ground state's gap by 0.02 eV. Unless it is said below, a deep level stays put while those edges move, so its depth changes by that edge's shift.", "The level (+2/+1) isn't given: a further electron may well be held like the one before it, but this method can't show how deeply. It isn't known whether the defect can turn negative.", "At a charge of +3, it has 4 O at 1.98 to 2.26 Å, and one Ba atom has moved 1.1 Å away from it. At a charge of +2, with one unpaired electron and 59% of the atoms' spin on one Rh, it has 3 O at 1.97 to 2.09 Å, and one Ba atom has moved 1.7 Å away from it.", "From its element at 0 K, whatever else that would form, it costs 2.22 eV less.", "At a charge of +2 the defect can capture a hole from the valence-band top, which frees 1.02 eV. The atoms then rearrange, by 60.4 amu^½ Å in mass-weighted distance, and give 0.74 eV to phonons, so the emission peaks at 0.28 eV. Of that relaxation, 0.46 eV is the correction for the cell's size, mostly for the ions' polarisation beyond it. The motion and its forces are only those within the cell. An atom moves by 1.5 Å or more, so that distance is too long if a like site lies nearer. By the forces that set off that motion, the phonons' mean energy is 67 meV, and so the Huang–Rhys factor is 11. That makes the band 0.53 eV wide at half its height in the cold, and 0.57 eV at 300 K. The two states' parabolas cross 0.03 eV up, which is the classical barrier to capture without light. Any error in HSE06's gap passes into these energies. One pair of parabolas doesn't describe so long a move, so the phonons' energy, the Huang–Rhys factor and the barrier can't be trusted. By these energies so much of what the capture frees goes to phonons that it would hardly give light, so its peak and width are only for information. In our tests in GaN, this method's emission peaks were 0.15 to 0.9 eV too low.", "The search stops at a charge of +3, though the defect has more electrons to lose. So a level may be missing, and the formation energy too high where the Fermi level is low.", "These further numbers aren't settled. By r²SCAN's own states, at +3, +2 and +1, (+2/+1) lies 0.59 eV inside the conduction band. A carrier in a wide orbital is counted from its band edge there, and moves with it from r²SCAN to HSE06. The energy of so spread an electron depends on the cell. At its one k-point, the perfect crystal's lowest empty level lies 0.28 eV above the conduction-band bottom.", "Whether a charge more negative than +1 is stable isn't known, since that turns on an energy that this method can't give.", "These numbers aren't settled, and are only for information. With the Fermi level at the valence-band top, the formation energy came out at 7.16 eV or less at a charge of +1 and 8.95 eV or less at 0. A bound isn't a run's energy, but that of the next charge with a weakly bound carrier added.", "The size correction reaches 1.5 eV, so the energy at a charge of +3 is less sure. Each charge's spin was chosen at a k-point that splits degenerate levels, and in PBEsol unless another came close there, so a higher one may be the true one. Only its likeliest places were calculated, so a lower one may have been missed. Only the nearest neighbours are listed, so longer bonds may be left out.", "The remaining notes are on the crystal's structure and ground state.", "In our tests on compounds of Rh, Ir, Pd, Pt or Au with oxygen or a halogen, so narrow a gap in r²SCAN was typically 45 to 65% narrower than HSE06's, which may itself be too wide."], "on_the_method": {"known_error": "This sort of defect wasn't checked systematically, but donors' levels deeper than 0.1 eV were 0.4 eV from measured ones on average, and anion vacancies' 0.6 eV; formation energies were 0.5 eV off for Schottky and Frenkel pairs, nearly all in halides, and a like calculation of neutral oxygen vacancies was 0.8 eV off."}}, "run_times": {"this_property": ["Our DFT code, r²SCAN single point (14 atoms, 48 k-points): 5 s on 4 vCPUs (AMD EPYC).", "Our DFT code, HSE06 single point with band energies (14 atoms, 90 k-points, bands at 4 k-points): 2.3 min on 16 vCPUs (Intel Xeon).", "Our DFT code, r²SCAN single point with band energies (14 atoms, 90 k-points, bands at 4 k-points): 10 s on 4 vCPUs (AMD EPYC).", "Our DFT code, r²SCAN DFPT Γ-point phonons, permittivity and Born charges with their ground state (14 atoms, 200 k-points, further k-points of its own for the field's response): 98 s on 16 vCPUs (AMD EPYC).", "pydefect, finite-size charge corrections, 17 runs: 1 to 3 s each on 4 vCPUs, summing to 35 s.", "Its runs, timed or not, include those on the perfect crystal, and any on an element, but not those behind its hull of competing phases."]}}